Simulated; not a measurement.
{"formula": "Mg2ZrAg3", "space_group": "P4/mmm", "property": "Bader charges", "method": {"name": "r²SCAN, with Bader's analysis of the density", "program": "our DFT code", "known_error": "In our tests on over 100 crystals, our DFT code's and VASP's mean charges of an element differed by 0.01 e in the median, and by about 0.3 e at most, in perchlorates, where our DFT code's match a calculation with all the electrons."}, "notes": ["Sites are numbered by element in the order of the structure's list, and are given only where an element's atoms differ by 0.05 e or more.", "A Bader charge is not an oxidation state: in a salt it's usually smaller, and in an alloy it also counts how the atoms share the space.", "Our own script averages the atoms' charges, and gives any maximum of the density on a bond between two like atoms of a non-metal or metalloid to those atoms.", "Electrons between the atoms, as in an electride, count as an atom's unless the density has a maximum there.", "The remaining notes are on the crystal's structure and ground state.", "r²SCAN can give a metal moments that are too large, or that the real one lacks, and can choose the wrong order."], "values": {"mean_charges_e": {"Mg": 1.55, "Zr": 1.28, "Ag": -1.46}, "charges_of_unlike_sites_e": {"Ag1": -1.54, "Ag2": -1.42}, "mean_basin_volumes_Å3": {"Mg": 6.3, "Zr": 16.8, "Ag": 27.6}}, "structure": {"cell": {"a": 3.229, "c": 10.765}, "sites": [["Mg", "2g", 0, 0, 0.3391], ["Zr", "1a", 0, 0, 0], ["Ag", "1d", 0.5, 0.5, 0.5], ["Ag", "2h", 0.5, 0.5, 0.1824]], "relaxed_in": "r²SCAN", "starting_structure": "a calculated one from the Alexandria database"}, "ground_state": {"method": "r²SCAN", "program": "our DFT code", "energy_above_hull_meV_per_atom": 39, "magnetic_order": "antiferromagnetic"}, "run_times": {"this_property": ["Our DFT code, r²SCAN single point with Bader charges (12 atoms, 512 k-points, spin-polarised): 27 s on 16 vCPUs (AMD EPYC)."]}}